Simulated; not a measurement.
{"formula": "RbPtNp2S4", "space_group": "Cmcm", "property": "Mössbauer parameters", "of": {"nucleus": "237Np"}, "method": {"name": "r²SCAN", "program": "dft", "known_error": "In our tests its isomer shifts missed 6 measured ones by 6 mm/s on average, of a range of 92."}, "notes": ["The parameters are for atoms at rest. They are calculated with harder PAW data than usual. Velocities are for the γ ray of 59.54 keV. The coupling is eQVzz, for the ground level's tabulated quadrupole moment Q of +3886 mb (Stone, IAEA, INDC(NDS)-0833, 2021).", "The isomer shift is against NpAl₂, from the density at the nucleus by a straight line that is fitted to the measured shifts of 6 sites. So few sites, of which only one is in a metal, make the known error itself unsure. The one of Np(VI) was missed by 16 mm/s when it was left out of the fit. We haven't compared this nucleus's calculated couplings with measured ones.", "Spin–orbit coupling is left out, which can move the gradients at and beside Pt and Np. In our tests it moved some heavy elements' by next to nothing, and Bi's in Bi₂Se₃ by over half.", "The gradients are those of the magnetic state, whose order, uneven filling of the orbitals or slight distortion can give a site a gradient or an asymmetry that the structure's symmetry forbids.", "The remaining notes are on the crystal's structure and ground state.", "A partly filled 5f shell has several states in r²SCAN, and a calculation can end in one that is up to 0.1 eV per atom above the lowest, with another gap and another ranking of the magnetic orders. In our tests, r²SCAN's volumes for metals with moments on uranium, plutonium or americium ran from 6% too small to 15% too large.", "The ground state's moments on neptunium are the spins alone, without the orbital moments that spin–orbit coupling brings. The real moments on neptunium, and their order, may be quite different, and in many such metals they vanish.", "DFT can miss strong correlation in the 5f bands of neptunium, so the real states at the Fermi level may be quite different.", "r²SCAN can give a metal moments that are too large, or that the real one lacks, and can choose the wrong order."], "structure": {"cell": {"a": 4.073, "b": 13.925, "c": 13.882}, "sites": [["Rb", "4c", 0, 0.1088, 0.25], ["Pt", "4c", 0, 0.8427, 0.25], ["Np", "8f", 0, 0.3657, 0.0647], ["S", "4a", 0, 0, 0], ["S", "4c", 0, 0.4293, 0.25], ["S", "8f", 0, 0.2629, 0.6059]], "relaxed_in": "r²SCAN", "starting_structure": "a calculated one from the Alexandria database"}, "values": {"sites": {"Np": {"isomer_shift_mm_per_s": 19, "quadrupole_coupling_mm_per_s": null}}}, "ground_state": {"method": "r²SCAN", "program": "dft", "energy_above_hull_meV_per_atom": 67, "magnetic_order": "ferromagnetic"}, "notes_on_the_results": {"notes": ["At Np the calculation gives a quadrupole coupling eQVzz of +17.58 mm/s, from Vzz = +8.98 at 77° to its shortest bond (to S) and η = 0.67, with Vzz in 10²¹ V/m².", "No quadrupole coupling is given as a value, since the f shell may be partly filled, and this calculation can't be relied on for which of its orbitals are filled.", "No hyperfine field is given, since at Np it usually comes mostly from the 5f electrons' orbital moment, which needs spin–orbit coupling."]}, "run_times": {"this_property": ["r²SCAN single point with electric field gradients, 2 runs (16 atoms, spin-polarised, 800 eV cutoff): 9.6 min (240 k-points) and 22 min (576 k-points) on 16 vCPUs (Intel Xeon)."]}}